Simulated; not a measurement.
{"formula": "Hf8MoPt2", "space_group": "C2/m", "property": "Bader charges", "method": {"name": "r²SCAN, with Bader's analysis of the density", "program": "our DFT code", "known_error": "In our tests on over 100 crystals, our DFT code's and VASP's mean charges of an element differed by 0.01 e in the median, and by about 0.3 e at most, in perchlorates, where our DFT code's match a calculation with all the electrons."}, "notes": ["Sites are numbered by element in the order of the structure's list, and are given only where an element's atoms differ by 0.05 e or more.", "A Bader charge is not an oxidation state: in a salt it's usually smaller, and in an alloy it also counts how the atoms share the space.", "Our own script averages the atoms' charges, and gives any maximum of the density on a bond between two like atoms of a non-metal or metalloid to those atoms.", "Electrons between the atoms, as in an electride, count as an atom's unless the density has a maximum there.", "The values leave out spin–orbit coupling."], "structure": {"cell": {"a": 15.702, "b": 4.681, "c": 6.244, "beta": 99.29}, "sites": [["Hf", "4i", 0.0876, 0, 0.4485], ["Hf", "4i", 0.1646, 0, 0.9548], ["Hf", "4i", 0.3125, 0, 0.6918], ["Hf", "4i", 0.4707, 0, 0.2488], ["Mo", "2a", 0, 0, 0], ["Pt", "4i", 0.2961, 0, 0.2706]], "relaxed_in": "r²SCAN", "starting_structure": "a calculated one from the Alexandria database"}, "values": {"mean_charges_e": {"Hf": 0.95, "Mo": -2.08, "Pt": -2.75}, "charges_of_unlike_sites_e": {"Hf1": 0.37, "Hf2": 1.24, "Hf3": 1.16, "Hf4": 1.02}, "mean_basin_volumes_Å3": {"Hf": 17.6, "Mo": 27.9, "Pt": 28.9}}, "ground_state": {"method": "r²SCAN", "program": "our DFT code", "energy_above_hull_meV_per_atom": 81, "magnetic_order": "none"}, "run_times": {"this_property": ["Our DFT code, r²SCAN single point with Bader charges (11 atoms, 392 k-points): 54 s on 16 vCPUs (Intel Xeon)."]}}